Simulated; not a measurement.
{"formula": "LuOs2", "space_group": "P6_3/mmc", "property": "plasma frequency and Fermi velocity", "method": {"name": "r²SCAN", "program": "The DFT code and BoltzTraP2 26.3.1", "known_error": "In our tests on 28 metals, its plasma frequencies missed the measured ones by 13% in the median and were mostly too high, most of all in the magnets Fe and FeSn, at 1.7 and 2.6 times the measured."}, "notes": ["BoltzTraP2 interpolated the bands from 105 irreducible k-points. The sums over the Fermi surface are at 300 K, without spin–orbit coupling. The plasma frequency is Drude's, unscreened. All electrons are taken to have one mean free path λ, which isn't calculated. Correlations that make electrons heavier are left out."], "values": {"plasma_frequency_eV": 3.99, "rms_fermi_velocity_1e5_m_per_s": 3.32, "resistivity_times_mean_free_path_1e-16_ohm_m2": 10.9, "lowest_plasma_frequency_eV": 3.19, "highest_plasma_frequency_eV": 5.23, "resistivity_times_mean_free_path_along_best_axis_1e-16_ohm_m2": 6.49, "resistivity_times_mean_free_path_along_worst_axis_1e-16_ohm_m2": 16.5}, "structure": {"cell": {"a": 5.25, "c": 8.688}, "sites": [["Lu", "4f", "1/3", "2/3", 0.0659], ["Os", "2a", 0, 0, 0], ["Os", "6h", 0.8271, 0.6542, 0.25]], "relaxed_in": "r²SCAN", "starting_structure": "a calculated one from the Materials Project"}, "ground_state": {"method": "r²SCAN", "program": "dft", "energy_above_hull_meV_per_atom": 0, "magnetic_order": "none"}, "notes_on_the_results": {"notes": ["The plasma frequency is 3.19 eV in the ab plane and 5.23 along c, with a root mean square of 3.99. On their own k-mesh, these sums have 0.95 states per eV and atom at the Fermi level.", "The resistivity times λ is 16.5 × 10⁻¹⁶ Ω m² in the ab plane and 6.49 along c, with a harmonic mean of 10.9."]}, "run_times": {"this_property": ["r²SCAN single point with band energies (12 atoms, 320 k-points, bands at 48 k-points): 25 s on 4 vCPUs (AMD EPYC).", "r²SCAN single point with band energies, 2 runs (12 atoms, 320 k-points): 12 s (bands at 105 k-points) and 26 s (bands at 320 k-points) on 16 vCPUs (AMD EPYC).", "BoltzTraP2, band interpolation and Boltzmann transport, 2 runs (12 atoms, 15 bands): 8 s (48 irreducible k-points) and 8 s (105 irreducible k-points) on 4 vCPUs (AMD EPYC).", "Together these used 13 vCPU-minutes."]}}